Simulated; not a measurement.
{"formula": "Al2TeSe2", "space_group": "I4_1md", "property": "point defect", "of": {"defect": "interstitial H"}, "method": {"name": "HSE06 supercell at one k-point, with the atoms held where r²SCAN+rVV10 left them after a search in PBEsol, and corrected for its size", "program": "VASP 6.6.1, with our DFT code for the band gap and the permittivities, and pydefect 0.10.1 for the correction", "known_error": "Hydrogen's levels were 0.09 eV from measured ones on average in eight semiconductors, though in wide gaps it came out deep where a shallow state is also seen."}, "notes": ["Charges from +1 to −1 were calculated, in a supercell of 50 atoms whose images lie 10.7 Å apart. There, at one mean-value k-point, away from Γ, VASP relaxed eleven defect structures with PBEsol, and then, with r²SCAN+rVV10, the best at each charge that the defect held. A relaxation stops, often at its first step in the second functional, once it is predicted to gain under 4 meV more in the first or 8 meV in the second, and that gain is counted. One that runs out of steps may have up to 50 meV left. The size correction (after Kumagai and Oba) uses a static permittivity of 6.8 to 8.1 by axis.", "Only its likeliest places were calculated, so a lower one may have been missed. Only the nearest neighbours are listed, so longer bonds may be left out.", "The remaining notes are on the crystal's structure and ground state.", "The gap in r²SCAN+rVV10 is typically 20 to 30% too narrow, by our tests.", "With spin–orbit coupling a gap in r²SCAN+rVV10 is usually too narrow, so it needn't be nearer the real one than the gap without."], "caution": "Some of these results are doubtful; see the notes after them.", "structure": {"cell": {"a": 7.27, "c": 10.669}, "sites": [["Al", "8b", 0, 0.2213, 0], ["Te", "4a", 0, 0, 0.6017], ["Se", "8b", 0, 0.25, 0.2249]], "relaxed_in": "r²SCAN+rVV10", "starting_structure": "a calculated one, made by putting other elements into a structure from the Materials Project or the Crystallography Open Database and relaxing it with the learned potential PET-OMat"}, "values": {"host_band_gap_eV": 3.29, "stable_charges": [1, -1], "transition_levels": [{"charges": "+1/-1", "above_valence_band_eV": 1.44, "below_conduction_band_eV": 1.85}]}, "ground_state": {"method": "r²SCAN+rVV10", "program": "our DFT code", "energy_above_hull_meV_per_atom": 0, "magnetic_order": "none"}, "notes_on_the_results": {"notes": ["VASP then ran HSE06 on four of the defect's structures and on the perfect cell, with the atoms held. Those are the states that were stable in r²SCAN or might become so, and the hybrid hasn't tested any other charge. The valence-band top is the perfect cell's highest level, moved by r²SCAN's step from its k-point to the true top, and the gap of 3.3 eV is HSE06's by our DFT code. These values leave out spin–orbit coupling, which narrows the ground state's gap by 0.12 eV.", "As the Fermi level rises through the gap, the defect's charge goes from +1 to −1. (+1/−1) lies 1.44 eV above the valence-band top and 1.85 eV below the conduction-band bottom. It takes more than one electron at once (negative U), and there the charge 0 lies 0.72 eV higher.", "Counting from the valence-band top, the study from r²SCAN+rVV10's energies, in the same gap, has (+1/−1) at 1.39 eV.", "At a charge of +1, it has 1 Te at 1.69 Å. At a charge of −1, it has 2 Al at 1.69 to 1.72 Å.", "HSE06 often makes so wide a gap too narrow, by a few tenths of an eV or, in the widest, by over 2 eV, so levels may lie further from one edge or both than is given, and one just inside the true gap may be missed."]}, "run_times": {"this_property": ["Our DFT code, r²SCAN single point, 2 runs (10 atoms): 10 s (75 k-points) and 13 s (5×5×5 k-mesh) on 4 vCPUs (AMD EPYC).", "Our DFT code, r²SCAN single point with band energies, 2 runs (10 atoms, 75 k-points): 21 s (bands at 43 k-points) and 21 s (bands at 28 k-points) on 4 vCPUs (AMD EPYC).", "Our DFT code, HSE06 single point with band energies (10 atoms, 75 k-points, bands at 2 k-points): 1.7 min on 16 vCPUs (Intel Xeon).", "Our DFT code, r²SCAN single point with band energies (10 atoms, 75 k-points, bands at 4 k-points): 13 s on 4 vCPUs (Intel Xeon).", "Our DFT code, r²SCAN DFPT Γ-point phonons, permittivity and Born charges with their ground state (10 atoms, 75 k-points, further k-points of its own for the field's response): 65 s on 16 vCPUs (Intel Xeon).", "pydefect, finite-size charge corrections, 22 runs: 1 to 3 s each on 4 vCPUs, summing to 45 s.", "Its runs, timed or not, include those on the perfect crystal, and the semilocal search for the defect's structures."]}}